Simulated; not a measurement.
{"formula": "Rb3Bi3UTe8", "space_group": "R-3m", "property": "effective masses", "method": {"name": "r²SCAN+rVV10 without spin–orbit coupling or phonons, as the bare bands' conductivity masses, averaged over each edge's carriers at 300 K", "program": "The DFT code and BoltzTraP2 26.3.1"}, "notes": ["A carrier's mass is the harmonic mean over directions.", "The distance to the next band is the least at one k-point, among the states within 0.1 eV of the edge.", "The masses are averaged over magnetic domains.", "The moments are held in their order, which a real crystal may have lost at 300 K. Another order, even of nearly the same energy, can halve or double a heavy mass.", "Values are capped at 50 mₑ. A heavier mass is only rough, and the interpolation's noise can make it far too light.", "In reality an actinide's 5f bands are much changed by spin–orbit coupling and by correlation, which are left out, so the figures for any edge that is made of them are only a rough guide.", "The remaining notes are on the crystal's structure and ground state.", "A partly filled 5f shell has several states in r²SCAN, and a calculation can end in one that is up to 0.1 eV per atom above the lowest, with another gap and another ranking of the magnetic orders.", "The ground state's moments on uranium are the spins alone, without the orbital moments that spin–orbit coupling brings. The real moments on uranium, and their order, may be quite different, or they may vanish.", "The ground state's band edges weren't searched for again with spin–orbit coupling, so its gap with that may be too wide. The ground state's two gaps alone don't show whether spin–orbit coupling has inverted the bands.", "With moments on an open 5f shell, the gap in r²SCAN+rVV10 was typically one to two thirds of HSE06's in our tests, both without spin–orbit coupling, which may narrow them.", "With spin–orbit coupling a gap in r²SCAN+rVV10 is usually too narrow, unless the bands are inverted, so it needn't be nearer the real one than the gap without.", "r²SCAN+rVV10 can choose the wrong magnetic order, or give one to a crystal that really has none."], "caution": "Some of these results are doubtful; see the notes after them.", "structure": {"cell": {"a": 9.006, "c": 25.851}, "sites": [["Rb", "9d", 0.5, 0, 0.5], ["Bi", "9e", 0.5, 0, 0], ["U", "3a", 0, 0, 0], ["Te", "6c", 0, 0, 0.2648], ["Te", "18h", 0.1642, 0.8358, 0.0671]], "relaxed_in": "r²SCAN+rVV10", "starting_structure": "a calculated one from the Alexandria database"}, "values": {"electron_mass_mₑ": 4.8, "electron_masses_by_direction_mₑ": {"in the ab plane": 5.7, "along c": 3.7}, "electron_density_of_states_mass_mₑ": 3.3, "effective_density_of_conduction_states_at_300_K_per_cm3": 1.5e+20, "distance_to_the_next_conduction_band_of_its_spin_eV": 0.0, "hole_mass_mₑ": 14, "hole_masses_by_direction_mₑ": {"in the ab plane": 9.8, "along c": "over 50"}, "hole_density_of_states_mass_mₑ": 12, "effective_density_of_valence_states_at_300_K_per_cm3": 1.1e+21, "distance_to_the_next_valence_band_of_its_spin_eV": 0.0}, "ground_state": {"method": "r²SCAN+rVV10", "program": "dft", "energy_above_hull_meV_per_atom": 27, "magnetic_order": "antiferromagnetic", "kind_of_order_is_decided_in_this_method": false}, "notes_on_the_results": {"notes": ["Holes: 9.75 mₑ in the ab plane and 340 along c, with a harmonic mean of 14.4. Their density-of-states mass, with all bands and valleys, is 12.4 mₑ. At the edge's own wavevector, the next band of its spin lies 0.03 eV lower. Among the states within 0.1 eV of the edge, that vertical distance falls to zero.", "The gap of these bands, 0.87 eV, is well under HSE06's, 1.85, so their edges may be other states than the real ones, or have other shapes.", "The magnetic cell is twice as large as the crystal's primitive cell. That folds the bands, so the next band can be the same one, brought from another wavevector.", "The remaining notes are on the crystal's structure and ground state.", "The magnetic order is undecided, since the lowest states are too close to rank with confidence.", "In its magnetic order, a distortion strains the crystal by up to 0.4%, which is averaged out in the structure that is given."], "on_the_method": {"known_error": "We have no test on magnets or on bands as narrow as its electrons' and holes', whose masses depend strongly on the functional, and whose real carriers often hop as small polarons."}}, "run_times": {"this_property": ["r²SCAN+rVV10 single point with band energies, 6 runs (30 atoms, 48 k-points, spin-polarised): from 59 s (bands at 1 k-point) to 14 min (bands at 320 k-points) on 16 vCPUs (Intel Xeon), summing to 41 min.", "BoltzTraP2, band interpolation and Boltzmann transport (30 atoms, 12 bands, 249 irreducible k-points): 4 s on 4 vCPUs (AMD EPYC).", "Together these used 11 vCPU-hours."]}}